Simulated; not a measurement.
{"formula": "GaAl3P4", "space_group": "P-43m", "property": "point defect", "of": {"defect": "Ce on Ga's site"}, "method": {"name": "HSE06 supercell at one k-point, with the atoms relaxed from where r²SCAN left them after a search in PBEsol, and corrected for its size", "program": "VASP 6.6.1, with our DFT code for the band gap and the permittivities, and pydefect 0.10.1 for the correction", "known_error": "Levels of a 4f shell weren't checked against measurement, but in r²SCAN Eu's lay 1.1 and 2.9 eV nearer the valence band, in two crystals, than an empirical model of spectra puts them; those tests had no relaxation in the hybrid."}, "notes": ["Charges from +2 to −1 were calculated, in a supercell of 48 atoms whose images lie 9.5 Å apart. There, at one mean-value k-point, away from Γ, VASP relaxed ten defect structures with PBEsol, and then, with r²SCAN, the best at each charge that the defect held. A relaxation stops, often at its first step in the second functional, once it is predicted to gain under 4 meV more in the first or 8 meV in the second, and that gain is counted. One that runs out of steps may have up to 50 meV left. The size correction (after Kumagai and Oba) uses a static permittivity of 10.0.", "Only the nearest neighbours are listed, so longer bonds may be left out.", "The remaining notes are on the crystal's structure and ground state.", "The gap in r²SCAN is typically 20 to 30% too narrow, by our tests."], "caution": "Some of these results are doubtful; see the notes after them.", "values": {"host_band_gap_eV": 2.31, "stable_charges": [0], "transition_levels": []}, "structure": {"cell": {"a": 5.474}, "sites": [["Ga", "1a", 0, 0, 0], ["Al", "3c", 0, 0.5, 0.5], ["P", "4e", 0.2502, 0.2502, 0.2502]], "relaxed_in": "r²SCAN", "starting_structure": "an ordered model of a disordered alloy, made by putting other elements into a structure from the Materials Project or the Crystallography Open Database and relaxing it with the learned potential PET-OMat"}, "ground_state": {"method": "r²SCAN", "program": "our DFT code", "energy_above_hull_meV_per_atom": 3, "magnetic_order": "none"}, "notes_on_the_results": {"notes": ["VASP then relaxed the perfect cell and four of the defect's structures in HSE06, on the same lattice. The perfect cell's atoms hardly moved. The valence-band top is the perfect cell's highest level, moved by r²SCAN's step from its k-point to the true top, and the gap of 2.3 eV is HSE06's by our DFT code.", "With r²SCAN, VASP also ran the states that are stable or nearly so in a larger supercell, of 96 atoms whose images lie 13.4 Å apart, but at a charge of +2, a carrier that was held in the first cell didn't stay localised there. So they all keep the first cell's energies, of which that state's is less sure than usual.", "The defect is neutral at every Fermi level, with no level found in the gap. No positive state was found to be stable in the gap (though the crossing (+1/0) lies only 0.07 eV inside the valence band). No negative state was found to be stable in the gap.", "Counting from the valence-band top, the study from r²SCAN's energies, in the same gap, has (+1/0) at 0.53 eV.", "At a charge of 0, with one unpaired electron and 97% of the atoms' spin on one Ce, it has 4 P at 2.73 Å, where Ga had 4 P at 2.37 Å.", "In HSE06 some of the charge is in a band at a charge of −1, so that state is left out.", "The defect's own relaxation in HSE06 gained 0.06 eV at +2, 0.01 eV at +1 and 0.00 eV at 0.", "Where Ce has a partly filled d or f shell, its levels are less sure, since its starting structures and spins are r²SCAN's, and a hybrid too can misplace such a shell. Spin–orbit coupling is left out, though it is strong in the f shell of Ce."]}, "run_times": {"this_property": ["Our DFT code, r²SCAN single point (8 atoms, 54 k-points): 3 s on 4 vCPUs (AMD EPYC 9R45).", "Our DFT code, HSE06 single point with band energies (8 atoms, 54 k-points, bands at 1 k-point): 11 s on 16 vCPUs (AMD EPYC).", "Our DFT code, r²SCAN single point with band energies (8 atoms, 108 k-points, bands at 4 k-points): 4 s on 4 vCPUs (AMD EPYC).", "Our DFT code, r²SCAN DFPT Γ-point phonons, permittivity and Born charges with their ground state (8 atoms, 5×5×5 k-mesh, 5×5×5 k-mesh for the density and further k-points of its own for the field's response): 39 s on 4 vCPUs (Intel Xeon 6975P-C).", "pydefect, finite-size charge corrections, 16 runs: 2 to 3 s each on 4 vCPUs, summing to 36 s.", "Its runs, timed or not, include those on the perfect crystal, and the semilocal search for the defect's structures."]}}